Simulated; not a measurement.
{"formula": "RbTlAu2Se2", "space_group": "Amm2", "property": "spin–orbit splittings at the band edges", "method": {"name": "r²SCAN with spin–orbit coupling", "program": "dft", "known_error": "In our tests on 11 semiconductors with no atom heavier than tellurium, r²SCAN's split-off energies were typically 5% under the measured ones (in Carrier and Wei, arXiv:cond-mat/0403409), while its gaps are usually too narrow, and its spin splittings have had only one test against measurement (Sakano et al., arXiv:1205.3005)."}, "notes": ["The bands, and so the gap, were made self-consistent with spin–orbit coupling, with no atom moved.", "Coordinates of k are in the reciprocal axes of the conventional cell.", "The remaining notes are on the crystal's structure and ground state.", "The gap in r²SCAN+rVV10 is typically 20 to 30% too narrow, by our tests.", "With spin–orbit coupling a gap in r²SCAN+rVV10 is usually too narrow, so it needn't be nearer the real one than the gap without."], "structure": {"cell": {"a": 6.565, "b": 6.586, "c": 8.248}, "sites": [["Rb", "2a", 0, 0, 0], ["Tl", "2b", 0.5, 0, 0.293], ["Au", "4c", 0.2552, 0, 0.6193], ["Se", "2a", 0, 0, 0.4049], ["Se", "2b", 0.5, 0, 0.8423]], "relaxed_in": "r²SCAN+rVV10", "starting_structure": "a calculated one from the Open Quantum Materials Database"}, "values": {"r²SCAN_gap_without_the_coupling_eV": 1.34, "r²SCAN_gap_with_the_coupling_eV": 1.11, "valence_top_at": "zone-boundary point k = (0, 0.5, 0.5)", "conduction_bottom_at": "near k = (0.08, 0.44, 0.49)", "valence_spin_splitting_meV": 0, "valence_spin_splitting_coefficient_α_eV_Å": "under 0.05", "conduction_spin_splitting_meV": 150, "conduction_spin_splitting_coefficient_α_eV_Å": 0.92}, "ground_state": {"method": "r²SCAN+rVV10", "program": "dft", "energy_above_hull_meV_per_atom": 22, "magnetic_order": "none"}, "notes_on_the_results": {"notes": ["Without the coupling, neither edge is a threefold level that lies clear of the other bands, so no split-off energy is given.", "Spins at the valence edge: the band's two branches lie within 1 meV of each other. Near the zone-boundary point k = (0, 0.5, 0.5) they have no splitting that is linear in k, or one with a coefficient under 0.05 eV Å. The fit gives about 0.031, which is too small to be resolved here.", "Spins at the conduction edge: the band's two branches lie 154 meV apart. The edge lies 0.098 Å⁻¹ from the zone-boundary point k = (0, 0.5, 0.5), where time reversal makes them meet, and 41 meV lower than the band there. Near that point they part by 2αk, with a linear coefficient α of 0.92 eV Å along [1 0 0], 0.62 roughly along [0 1 0], and next to nothing at right angles to both. The spins turn the opposite way to k as k goes round the point, in Dresselhaus's pattern. Their component along any one axis makes up at most 70% of their squared length, with each direction of k weighted by its splitting squared. Rashba's pattern makes up 4% of the spins' squared length, with the same weights."]}, "run_times": {"this_property": ["r²SCAN single point, 2 runs (6 atoms): 14 s (60 k-points) and 27 s (192 k-points) on 4 vCPUs (Intel Xeon).", "r²SCAN single point with band energies, 2 runs (6 atoms, 60 k-points): 19 s (bands at 16 k-points) and 28 s (bands at 78 k-points) on 4 vCPUs (Intel Xeon).", "r²SCAN+SOC single point with band energies (6 atoms, 60 k-points, with a search for the band edges over many further k-points): 34 s on 16 vCPUs (Intel Xeon).", "Together these used 15 vCPU-minutes."]}}